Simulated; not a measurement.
{"formula": "NbV3Ru4", "space_group": "P4/mmm", "property": "relaxed structure and formation energy", "method": {"name": "r²SCAN", "program": "dft", "known_error": "On magnetic metals in our tests, it missed measured formation enthalpies by 0.08 eV per atom and volumes by 2% on average. Its competing phases and elements may have used any of our builds. Put on one zero, their energies agreed within 0.13 meV per atom in nine of ten, but about one magnetic run in fifty ended in another state."}, "notes": ["A learned potential took the relaxation's first steps, and DFT finished it. No distortion of lower symmetry was looked for, except any that an order of spins or orbitals brings, so the crystal may be unstable against one.", "In our tests the cohesive energies of 22 transition metals missed by 0.4 eV per atom on average, and a compound carries its elements' errors in proportion.", "The states at the Fermi level are averaged over about 0.1 eV.", "A label such as V1 counts that element's sites, in the structure's order.", "The formation energy is relative to bcc Nb, bcc V and hcp Ru.", "Our list of phases has no other structure of this formula, so none was compared.", "r²SCAN can give a metal moments that are too large, or that the real one lacks, and can choose the wrong order."], "caution": "Some of these results are doubtful; see the notes after them.", "values": {"formation_energy_eV_per_atom": -0.319, "energy_above_hull_meV_per_atom": 21, "cohesive_energy_eV_per_atom": 6.02, "band_gap_eV": 0.0, "states_at_fermi_level_per_eV_per_atom": 0.83, "unenhanced_sommerfeld_coefficient_mJ_per_K2_per_mol_of_atoms": 1.96, "density_g_per_cm3": 9.62, "volume_Å3_per_atom": 14.02, "magnetic_order": "antiferromagnetic", "kind_of_order_is_decided_in_this_method": false, "net_moment_μB_per_formula_unit": 0.0, "dimensions_of_bonding": 3, "is_polar": false, "nearest_neighbours_Å": {"V–Ru": 2.48, "Nb–Ru": 2.89}, "neighbours": {"Nb": "8 Ru at 2.89 Å, 4 Nb at 2.95 Å and 2 V at 3.35 Å", "V1": "8 Ru at 2.57 Å and 6 V (4 at 2.95 and 2 at 3.11 Å)", "V2": "8 Ru (4 at 2.48 and 4 at 2.62 Å), 5 V (4 at 2.95 and 1 at 3.11 Å) and 1 Nb at 3.35 Å", "Ru1": "4 V at 2.48 Å, 4 Nb at 2.89 Å and 5 Ru (1 at 2.94 and 4 at 2.95 Å)", "Ru2": "8 V (4 at 2.57 and 4 at 2.62 Å) and 6 Ru (1 at 2.94, 4 at 2.95 and 1 at 3.03 Å)"}, "lowest_mixture_of_other_formulas": [{"formula": "V5Ru3", "space_group": "Cmmm", "share_of_atoms": 0.5, "formation_energy_eV_per_atom": -0.367, "structure_is_from": "Alexandria"}, {"formula": "Nb2VRu5", "space_group": "Pbam", "share_of_atoms": 0.5, "formation_energy_eV_per_atom": -0.313, "structure_is_from": "Alexandria"}], "energy_above_that_mixture_meV_per_atom": 21}, "structure": {"cell": {"a": 2.946, "c": 12.925}, "sites": [["Nb", "1a", 0, 0, 0], ["V", "1b", 0, 0, 0.5], ["V", "2g", 0, 0, 0.2595], ["Ru", "2h", 0.5, 0.5, 0.1554], ["Ru", "2h", 0.5, 0.5, 0.3829]], "relaxed_in": "r²SCAN", "before_relaxation": {"source": "a guess, made by putting other elements into another crystal's structure, and relaxing or resizing it with learned potentials", "space_group": "P4/mmm", "cell": {"a": 2.953, "c": 12.94}, "sites": [["Nb", "1a", 0, 0, 0], ["V", "1b", 0, 0, 0.5], ["V", "2g", 0, 0, 0.2597], ["Ru", "2h", 0.5, 0.5, 0.1554], ["Ru", "2h", 0.5, 0.5, 0.3842]]}}, "notes_on_the_results": {"notes": ["The hull is built from a list of measured and predicted phases of these elements, in the same method. Most of those were relaxed by a learned potential and then loosely by DFT, which in a few left the potential's cell as it was. Where a further search of such a phase's structure and magnetic order ended lower and lowers the hull, that result counts.", "The relaxed crystal is itself among the listed phases, one built by analogy with a form of V₃Ru₄Be.", "The magnetic order is undecided, since the lowest states are too close to rank with confidence."]}, "run_times": {"relaxation_and_ground_state": ["The learned potential PET-OMat, first guess at the structure, which DFT may not use (8 atoms): 9 s on 4 vCPUs (Intel Xeon).", "r²SCAN single point, 11 runs: from 8 s (8 atoms, 98 k-points, spin-polarised) to 38 s (16 atoms, 196 k-points, spin-polarised, light settings) on 4 vCPUs (AMD EPYC), summing to 3.7 min.", "r²SCAN single point, 6 runs (spin-polarised): from 24 s (32 atoms, 169 k-points, light settings) to 82 s (32 atoms, 128 k-points, light settings) on 16 vCPUs (AMD EPYC), summing to 4.2 min.", "r²SCAN relaxation, 5 runs: from 10 s (8 atoms, 784 k-points, 4 steps) to 51 s (16 atoms, 392 k-points, spin-polarised, 4 steps) on 16 vCPUs (AMD EPYC), summing to 1.9 min.", "r²SCAN relaxation (8 atoms, 324 k-points, 5 steps): 13 s on 4 vCPUs (AMD EPYC).", "r²SCAN single point, 2 runs (16 atoms, spin-polarised, light settings): 59 s (200 k-points) and 62 s (196 k-points) on 4 vCPUs (AMD EPYC).", "r²SCAN single point (32 atoms, 128 k-points, spin-polarised, light settings): 2.6 min on 16 vCPUs (AMD EPYC).", "r²SCAN single point with band energies (16 atoms, 392 k-points, bands at 126 k-points, spin-polarised): 53 s on 16 vCPUs (AMD EPYC).", "Together these used 3.0 vCPU-hours."]}}